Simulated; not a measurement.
{"formula": "YZrO3", "space_group": "C2", "property": "dielectric response", "method": {"name": "r²SCAN perturbation theory, at 0 K", "program": "dft", "known_error": "In our tests against measurements, in r²SCAN, electronic permittivities over 5, in transition metals' compounds, were typically 16% too high (12 crystals), and static ones from 20 to 40 were 16% off (20, mostly measured at room temperature)."}, "notes": ["In our tests on crystals that have gaps under 1.5 eV and no Pb or Bi, the electronic permittivity was up to 40% off.", "The indices and the reflectance, at normal incidence, hold well below the gap and above the vibrations, and the polarisability is by Clausius and Mossotti's relation. A single permittivity is a mean over directions, and the single index and the reflectance follow from the mean electronic permittivity. The principal indices are listed lowest first, and the birefringence is their spread.", "Tensors have x along a and y in the plane of a and b, and a Born tensor is that of the atom at its site's listed position, with a row for each direction of the field. An element's sites are numbered in the structure's order.", "The listed frequencies are harmonic, at Γ and transverse, with each degenerate set given once. Stability away from Γ wasn't calculated.", "The static permittivity is for a cell that keeps its shape, so it leaves out any part from a piezoelectric strain."], "caution": "Some of these results are doubtful; see the notes after them.", "structure": {"cell": {"a": 14.656, "b": 10.292, "c": 10.336, "beta": 134.8}, "sites": [["Y", "2a", 0, 0, 0], ["Y", "2a", 0, 0.4982, 0], ["Y", "4c", 0.0213, 0.2134, 0.7583], ["Y", "4c", 0.0207, 0.7142, 0.2826], ["Y", "4c", 0.2316, 0.9823, 0.461], ["Zr", "2b", 0, 0.4646, 0.5], ["Zr", "2b", 0, 0.968, 0.5], ["Zr", "4c", 0.2286, 0.4822, 0.9979], ["Zr", "4c", 0.2363, 0.7163, 0.7608], ["Zr", "4c", 0.2386, 0.215, 0.7173], ["O", "4c", 0.1135, 0.8464, 0.2172], ["O", "4c", 0.1161, 0.3515, 0.0067], ["O", "4c", 0.1187, 0.338, 0.4819], ["O", "4c", 0.1232, 0.1407, 0.2397], ["O", "4c", 0.1254, 0.5916, 0.5353], ["O", "4c", 0.1281, 0.6257, 0.9997], ["O", "4c", 0.1304, 0.086, 0.7255], ["O", "4c", 0.1304, 0.8399, 0.786], ["O", "4c", 0.1444, 0.5833, 0.2758], ["O", "4c", 0.1478, 0.8501, 0.5417], ["O", "4c", 0.1502, 0.0765, 0.0107], ["O", "4c", 0.1603, 0.3518, 0.7804]], "relaxed_in": "r²SCAN", "starting_structure": "a calculated one from the Alexandria database"}, "values": {"static_permittivity": 23.2, "electronic_permittivity": 6.65, "ionic_permittivity": 16.6, "refractive_index": 2.58, "principal_refractive_indices": [2.495, 2.605, 2.637], "birefringence": 0.142, "reflectance_below_the_gap": 0.195, "electronic_polarisability_Å3_per_formula_unit": 10.8, "static_permittivity_tensor": [[19.2, 0, 0.3], [0, 22.2, 0], [0.3, 0, 28.2]], "electronic_permittivity_tensor": [[6.29, 0, 0.18], [0, 6.95, 0], [0.18, 0, 6.72]], "born_charges_e": [{"site": "Y1", "mean": 4.37, "tensor": [[4.07, 0, 0.43], [0, 3.83, 0], [0.48, 0, 5.21]]}, {"site": "Y2", "mean": 4.25, "tensor": [[5.48, 0, 0.51], [0, 3.43, 0], [0.28, 0, 3.83]]}, {"site": "Y3", "mean": 3.36, "tensor": [[3.29, 0.47, 0.15], [0.52, 3.07, -0.09], [-0.33, 0.13, 3.71]]}, {"site": "Y4", "mean": 3.44, "tensor": [[3.9, 0.16, -0.3], [-0.07, 3.15, 0.39], [0.32, 0.47, 3.29]]}, {"site": "Y5", "mean": 3.59, "tensor": [[4.61, -0.03, -0.62], [-0.35, 3.43, 0.39], [-0.41, 0.09, 2.73]]}, {"site": "Zr1", "mean": 3.89, "tensor": [[3.32, 0, 1.31], [0, 4.03, 0], [1.01, 0, 4.32]]}, {"site": "Zr2", "mean": 3.93, "tensor": [[3.66, 0, 1.5], [0, 4.46, 0], [1.35, 0, 3.66]]}, {"site": "Zr3", "mean": 4.81, "tensor": [[3.46, 0.21, -0.57], [0.38, 5.02, -0.32], [-0.7, -0.03, 5.94]]}, {"site": "Zr4", "mean": 4.75, "tensor": [[4.1, -0.76, -0.04], [-0.44, 5.41, -0.71], [-0.21, 0.75, 4.73]]}, {"site": "Zr5", "mean": 4.48, "tensor": [[4.62, 0.6, 0.08], [-0.84, 5.12, -0.58], [0.24, -0.49, 3.69]]}, {"site": "O1", "mean": -2.8, "tensor": [[-2.94, 0.34, 0.06], [0.62, -3.15, 0.03], [-0.68, 0.51, -2.31]]}, {"site": "O2", "mean": -2.82, "tensor": [[-2.57, 0.2, -0.37], [-0.16, -3.23, 0.56], [0.15, 0.25, -2.67]]}, {"site": "O3", "mean": -2.67, "tensor": [[-2.4, -0.33, -0.16], [0.72, -3.64, 0.41], [0.06, -0.34, -1.96]]}, {"site": "O4", "mean": -2.76, "tensor": [[-4.22, -0.85, 0.3], [0.27, -1.61, -0.17], [0.26, 0.12, -2.44]]}, {"site": "O5", "mean": -2.5, "tensor": [[-2.72, -0.32, -0.15], [-0.62, -1.95, 0.29], [-0.32, -0.82, -2.84]]}, {"site": "O6", "mean": -2.61, "tensor": [[-2.64, 0.46, 0.29], [0.05, -1.59, 0.23], [0.48, -0.74, -3.61]]}, {"site": "O7", "mean": -2.46, "tensor": [[-2.37, -0.66, -0.32], [0.41, -1.83, -0.24], [-0.22, 0.1, -3.18]]}, {"site": "O8", "mean": -2.94, "tensor": [[-1.85, -0.15, -0.09], [0.33, -4.02, -0.4], [-0.29, -1.08, -2.96]]}, {"site": "O9", "mean": -2.77, "tensor": [[-3.37, -0.45, -0.32], [-0.03, -2.06, 0.08], [-0.55, -0.38, -2.87]]}, {"site": "O10", "mean": -2.79, "tensor": [[-2.37, -0.06, 0.27], [1.03, -3.97, 1.66], [0.27, 0.07, -2.03]]}, {"site": "O11", "mean": -2.81, "tensor": [[-3.19, 0.05, -0.41], [0.45, -2.12, 0.11], [-0.32, -0.26, -3.13]]}, {"site": "O12", "mean": -2.7, "tensor": [[-1.6, 0.02, 0.34], [1.55, -3.92, 0.08], [0.68, -0.55, -2.59]]}], "infrared_active_frequencies_cm-1": [67, 116, 117, 118, 122, 128, 129, 131, 132, 133, 136, 139, 143, 143, 145, 148, 149, 155, 159, 164, 168, 169, 174, 177, 177, 183, 184, 191, 191, 194, 207, 216, 219, 221, 224, 228, 232, 232, 233, 235, 238, 248, 250, 254, 264, 269, 277, 279, 280, 290, 301, 303, 309, 310, 311, 318, 318, 322, 325, 326, 331, 333, 337, 339, 343, 345, 349, 349, 354, 354, 364, 370, 373, 377, 382, 386, 386, 392, 398, 404, 406, 413, 416, 418, 422, 427, 435, 440, 445, 445, 453, 453, 462, 472, 474, 477, 489, 490, 495, 497, 506, 513, 526, 540, 546, 551, 561, 563, 564, 587, 590, 597, 611, 615, 619, 621, 622], "permittivity_that_each_adds": [2.38, 0.37, 0.0, 0.13, 0.0, 0.0, 0.02, 0.0, 0.02, 0.04, 0.02, 0.02, 0.0, 0.0, 0.0, 0.02, 0.14, 0.23, 0.08, 0.07, 0.01, 0.32, 0.09, 0.03, 0.02, 0.03, 0.15, 0.04, 0.05, 0.08, 0.02, 0.02, 0.17, 0.01, 0.08, 0.06, 0.0, 0.28, 0.01, 0.51, 0.08, 0.0, 0.01, 0.55, 0.09, 0.32, 0.22, 0.1, 1.16, 0.0, 0.53, 0.3, 0.03, 0.02, 0.17, 0.14, 1.4, 0.12, 0.13, 0.08, 0.02, 0.13, 0.22, 0.35, 0.01, 0.02, 0.78, 0.08, 0.61, 0.52, 0.13, 0.02, 0.24, 0.75, 0.06, 0.04, 0.13, 0.0, 0.11, 0.52, 0.05, 0.18, 0.1, 0.0, 0.0, 0.03, 0.11, 0.02, 0.05, 0.0, 0.02, 0.02, 0.02, 0.02, 0.01, 0.0, 0.0, 0.06, 0.01, 0.0, 0.0, 0.03, 0.01, 0.01, 0.04, 0.0, 0.0, 0.01, 0.01, 0.0, 0.01, 0.01, 0.0, 0.0, 0.01, 0.0, 0.02], "other_optical_frequencies_cm-1": [], "highest_polar_longitudinal_frequency_cm-1": 631}, "ground_state": {"method": "r²SCAN", "program": "dft", "energy_above_hull_meV_per_atom": 87, "magnetic_order": "none"}, "notes_on_the_results": {"notes": ["The k-mesh may be coarse for the vibrations. It wasn't refined further, since a small error in their forces would change the static permittivity by under 4%.", "The least direct gap is only 0.73 eV in r²SCAN, whose gaps are usually too narrow, so the electronic permittivity and the figures that follow from it may be too large. In our tests r²SCAN's ε∞ was 7% above measurement in GaAs, but 29% in Cu₂O, whose band edge has d states.", "Of the 16.6 that the ions add to the mean permittivity, 2.38 comes from the vibration at 67 cm⁻¹ (kinetic energy 88% Zr) and 1.40 from that at 318 cm⁻¹ (82% O). The polar vibrations' mean frequency, weighted by what each adds and taken over inverse squares, is 148 cm⁻¹.", "The lowest optical vibration's kinetic energy is 88% Zr, and the highest one's 97% O.", "The remaining notes are on the crystal's structure and ground state.", "Learned potentials relaxed some other structures of this formula and put them higher, and DFT didn't calculate them, so one may still be lower.", "At its size, the gap in r²SCAN is typically 20 to 40% too narrow, by our tests, and can be under half the real one."]}, "run_times": {"this_property": ["r²SCAN DFPT Γ-point phonons, permittivity and Born charges with their ground state (40 atoms, 72 k-points, further k-points of its own for the field's response): 15 min on 16 vCPUs (AMD EPYC)."]}}